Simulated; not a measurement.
{"formula": "C2H8AsNO3", "space_group": "P2_1", "property": "Bader charges", "method": {"name": "r²SCAN+rVV10, with Bader's analysis of the density", "program": "our DFT code", "known_error": "In our tests on over 100 crystals, our DFT code's and VASP's mean charges of an element differed by 0.01 e in the median, and by about 0.3 e at most, in perchlorates, where our DFT code's match a calculation with all the electrons."}, "notes": ["Sites are numbered by element in the order of the structure's list, and are given only where an element's atoms differ by 0.05 e or more.", "A Bader charge is not an oxidation state: in a salt it's usually smaller, and in an alloy it also counts how the atoms share the space.", "Our own script averages the atoms' charges, and gives any maximum of the density on a bond between two like atoms of a non-metal or metalloid to those atoms.", "The remaining notes are on the crystal's structure and ground state.", "The gap in r²SCAN+rVV10 is typically 20 to 30% too narrow, by our tests."], "structure": {"cell": {"a": 4.681, "b": 18.615, "c": 6.097, "beta": 91.95}, "sites": [["C", "2a", 0.0286, 0, 0.3383], ["C", "2a", 0.0872, 0.452, 0.8429], ["C", "2a", 0.4664, 0.3733, 0.3058], ["C", "2a", 0.459, 0.815, 0.8568], ["H", "2a", 0.0444, 0.1076, 0.4094], ["H", "2a", -0.0043, 0.933, 0.8506], ["H", "2a", 0.0693, 0.3961, 0.786], ["H", "2a", 0.0954, 0.4936, 0.5151], ["H", "2a", 0.1081, 0.3296, 0.4111], ["H", "2a", 0.1918, 0.088, 0.1692], ["H", "2a", 0.1761, 0.5889, 0.8121], ["H", "2a", 0.2512, 0.9867, 0.3803], ["H", "2a", 0.2419, 0.8227, 0.9121], ["H", "2a", 0.315, 0.4639, 0.8755], ["H", "2a", 0.293, 0.7381, 0.6468], ["H", "2a", 0.3447, 0.2394, 0.3436], ["H", "2a", 0.3933, 0.3164, 0.0009], ["H", "2a", 0.4109, 0.8647, 0.5393], ["H", "2a", 0.4781, 0.6996, 0.859], ["H", "2a", 0.4721, 0.9253, 0.76], ["As", "2a", -0.0025, 0.7174, 0.2542], ["As", "2a", 0.5013, 0.1002, 0.7807], ["O", "2a", 0.033, 0.2495, 0.4833], ["O", "2a", 0.0729, 0.9642, 0.9677], ["O", "2a", 0.1346, 0.1259, 0.7084], ["O", "2a", 0.1691, 0.3762, 0.3438], ["O", "2a", 0.3675, 0.6901, 0.2857], ["O", "2a", 0.5066, 0.1091, 0.0607], ["N", "2a", 0.0194, 0.0765, 0.2701], ["N", "2a", 0.474, 0.7434, 0.7515]], "relaxed_in": "r²SCAN+rVV10", "starting_structure": "a measured one from the Crystallography Open Database"}, "values": {"mean_charges_e": {"C": 0.42, "H": 0.29, "As": 1.75, "O": -1.24, "N": -1.2}, "charges_of_unlike_sites_e": {"C1": 0.31, "C2": 0.54, "C3": 0.52, "C4": 0.31, "H1": 0.48, "H2": 0.62, "H3": 0.01, "H4": 0.08, "H5": 0.64, "H6": 0.53, "H7": 0.52, "H8": 0.03, "H9": 0.05, "H10": 0.03, "H11": 0.52, "H12": 0.51, "H13": 0.04, "H14": 0.02, "H15": 0.51, "H16": 0.06, "O1": -1.27, "O2": -1.19, "O3": -1.24, "O4": -1.21, "O5": -1.24, "O6": -1.26}, "mean_basin_volumes_Å3": {"C": 7.6, "H": 4.4, "As": 19.7, "O": 15.8, "N": 13.5}}, "ground_state": {"method": "r²SCAN+rVV10", "program": "our DFT code", "energy_above_hull_meV_per_atom": 114, "magnetic_order": "none"}, "run_times": {"this_property": ["Our DFT code, r²SCAN+rVV10 single point with Bader charges (60 atoms, 84 k-points): 45 s on 16 vCPUs (AMD EPYC)."]}}